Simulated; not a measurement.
{"formula": "ScNiAl3", "space_group": "P2_1/m", "property": "optical response and colour of a metal", "method": {"name": "r²SCAN", "program": "dft", "known_error": "In our tests on 21 metals, its reflectance near 633 nm missed the measured one by 4 percentage points in the median, but by 19 to 28 in copper, TiN and AuAl₂, and in an earlier test by 38 in VN."}, "notes": ["The spectrum is that of independent particles, without local fields or spin–orbit coupling. The free electrons' damping isn't calculated, but taken as 0.1 eV. The transitions between bands are smeared by 0.1 eV, and their lifetimes, which would smooth peaks and dips, are left out.", "A reflectance is a flat surface's at normal incidence, and the colour is that of its mirror reflection in daylight. They and ε are means over polarisations. The film is free-standing and has that mean ε, and the sunlight is AM1.5G. The sphere is far smaller than the wavelength, and a value for a range is a mean over photon energy.", "The lowest plasmon is taken as the first energy at which ε₁ rises through zero with an ε₂ under 2, or under 5 if that zero is sharp. The strongest peak of energy loss can lie far higher. Over 8 eV ε₁ often grazes zero, so the plasmon can be many eV wide, and another zero could have counted. Its energy hasn't been tested against measurement."], "caution": "The crystal's structure or ground state is in some doubt; see the notes after the results.", "values": {"unscreened_plasma_energy_of_free_electrons_eV": 4.55, "least_unscreened_plasma_energy_over_polarisations_eV": 3.18, "polarisation_of_plasmon_and_onset": "in the direction in which the crystal conducts best", "lowest_plasmon_eV": 15.68, "interband_onset_eV": null, "reflectance_percent": {"450 nm": 53, "550 nm": 51, "633 nm": 55, "650 nm": 56}, "permittivity_at_633_nm": {"ε1": -1.3, "ε2": 21}, "interband_ε2": {"0.5 eV": 56, "0.75 eV": 35, "1 eV": 24, "1.25 eV": 22, "1.5 eV": 24, "2 eV": 20, "3 eV": 17, "5 eV": 9.6}, "plasmonic_quality_−ε1/ε2_at_633_nm": 0.06, "colour_CIELAB": {"L*": 77, "a*": 3, "b*": -1, "C*": 3}, "sunlight_absorbed_by_an_opaque_piece_percent": 42, "daylight_through_a_10_nm_film_percent": 24, "width_of_hyperbolic_range_eV": 0.0, "absorption_of_a_small_sphere_in_water_um2_per_um3": {"400 to 700 nm": 14, "700 to 1350 nm": 5.8}, "mean_interband_ε2_from_800_to_2500_nm": 29}, "structure": {"cell": {"a": 6.437, "b": 3.9, "c": 6.661, "beta": 105.16}, "sites": [["Sc", "2e", 0.1993, 0.25, 0.175], ["Ni", "2e", 0.4625, 0.25, 0.7405], ["Al", "2e", 0.0845, 0.25, 0.6563], ["Al", "2e", 0.6523, 0.25, 0.4816], ["Al", "2e", 0.6632, 0.25, 0.093]], "relaxed_in": "r²SCAN", "starting_structure": "a calculated one from the Alexandria database"}, "ground_state": {"method": "r²SCAN", "program": "dft", "energy_above_hull_meV_per_atom": 49, "magnetic_order": "none"}, "notes_on_the_results": {"notes": ["The free electrons' plasma energy is 4.55 eV (5.9 along b, 4.1 at 45° from c and 3.2 at 30° from a). The plasmon is given for light polarised in the direction in which the crystal conducts best. That polarisation's ε₁ first rises through zero at 1.53 eV, but with an ε₂ of 16 that is too damped to count as a plasmon. The lowest zero that is sharp, or has little loss, is the plasmon at 15.68 eV.", "For light polarised in the direction in which the crystal conducts best, the ε₂ of the transitions between bands is already over 1 at 0.3 eV, the lowest energy that is looked at, so no onset is given. A clear window, in which it stays under 1 just above the plasmon, is looked for only where the plasmon lies under 5 eV.", "At 633 nm, by axis, ε is −4.9 + 23i at 37° from c, −0.21 + 17i along b and 1.2 + 23i at 22° from a. Depending on the polarisation, the reflectance runs from 51 to 60%, a contrast of 9 points.", "The absorption of a small sphere of it in water has no strong, clear peak between 0.5 and 5 eV, but rises to 56 μm² per μm³ by 5 eV. The sphere's plasmon needs ε₁ near −3.5 and a small ε₂.", "From 1.59 eV to 3.17 eV, ε₁ is negative for one polarisation and positive for another, and that is the widest of several such stretches. But to count as hyperbolic it has to be larger in size than ε₂ in both, and no such range is 0.05 eV wide. Within that stretch it comes nearest at 2.12 eV, where ε is −3.4 + 21i at 46° from a and 2.4 + 15i along b.", "The remaining notes are on the crystal's structure and ground state.", "Another structure of this formula, one built by analogy with a form of YNiAl₃, in space group Pnma, lies 13 meV per atom below the crystal."]}, "run_times": {"this_property": ["r²SCAN single point with independent-particle optics (10 atoms, 378 k-points, 109 bands, k·p interpolation between the k-points): 47 s on 16 vCPUs (Intel Xeon)."]}}